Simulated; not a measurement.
{"formula": "NbWIr6", "space_group": "P4/mmm", "property": "optical response and colour of a metal", "method": {"name": "r²SCAN", "program": "dft", "known_error": "In our tests on 21 metals, its reflectance near 633 nm missed the measured one by 4 percentage points in the median, but by 19 to 28 in copper, TiN and AuAl₂, and in an earlier test by 38 in VN."}, "notes": ["The spectrum is that of independent particles, without local fields or spin–orbit coupling. The free electrons' damping isn't calculated, but taken as 0.1 eV. The transitions between bands are smeared by 0.1 eV, and their lifetimes, which would smooth peaks and dips, are left out.", "A reflectance is a flat surface's at normal incidence, and the colour is that of its mirror reflection in daylight. They and ε are means over polarisations. The film is free-standing and has that mean ε, and the sunlight is AM1.5G. The sphere is far smaller than the wavelength, and a value for a range is a mean over photon energy.", "The lowest plasmon is taken as the first energy at which ε₁ rises through zero with an ε₂ under 2, or under 5 if that zero is sharp. The strongest peak of energy loss can lie far higher. Over 8 eV ε₁ often grazes zero, so the plasmon can be many eV wide, and another zero could have counted. Its energy hasn't been tested against measurement."], "structure": {"cell": {"a": 5.496, "c": 3.883}, "sites": [["Nb", "1a", 0, 0, 0], ["W", "1c", 0.5, 0.5, 0], ["Ir", "2f", 0, 0.5, 0], ["Ir", "4k", 0.2536, 0.2536, 0.5]], "relaxed_in": "r²SCAN", "starting_structure": "a calculated one from the Alexandria database"}, "values": {"unscreened_plasma_energy_of_free_electrons_eV": 5.61, "polarisation_of_plasmon_and_onset": "none, as they are those of the mean ε", "lowest_plasmon_eV": 13.92, "interband_onset_eV": null, "reflectance_percent": {"450 nm": 65, "550 nm": 64, "633 nm": 62, "650 nm": 61}, "permittivity_at_633_nm": {"ε1": 20, "ε2": 45}, "interband_ε2": {"0.5 eV": 12, "0.75 eV": 26, "1 eV": 38, "1.25 eV": 46, "1.5 eV": 41, "2 eV": 46, "3 eV": 35, "5 eV": 14}, "colour_CIELAB": {"L*": 84, "a*": -1, "b*": -1, "C*": 1}, "sunlight_absorbed_by_an_opaque_piece_percent": 37, "daylight_through_a_10_nm_film_percent": 8, "width_of_hyperbolic_range_eV": 0.0, "absorption_of_a_small_sphere_in_water_um2_per_um3": {"400 to 700 nm": 6.1, "700 to 1350 nm": 2.7}, "mean_interband_ε2_from_800_to_2500_nm": 34}, "ground_state": {"method": "r²SCAN", "program": "dft", "energy_above_hull_meV_per_atom": 31, "magnetic_order": "none"}, "notes_on_the_results": {"notes": ["The free electrons' plasma energy is 5.61 eV (5.6 across c and 5.7 along c). The mean ε₁ first rises through zero at 0.69 eV, but with an ε₂ of 28 that is too damped to count as a plasmon. The lowest zero that is sharp, or has little loss, is the plasmon at 13.92 eV.", "Up to 8 eV, the mean ε₂ of the transitions between bands has local peaks of 46 at 1.2 eV and 47 at 2.1 eV. It is already over 1 at 0.3 eV, the lowest energy that is looked at, so no onset is given. A clear window, in which it stays under 1 just above the plasmon, is looked for only where the plasmon lies under 5 eV.", "The absorption of a small sphere of it in water has no strong, clear peak between 0.5 and 5 eV, but rises to 31 μm² per μm³ by 5 eV. The sphere's plasmon needs ε₁ near −3.5 and a small ε₂."]}, "run_times": {"this_property": ["r²SCAN single point with independent-particle optics (8 atoms, 504 k-points, 252-point k-mesh for the optics, 144 bands, k·p interpolation between the k-points): 1.7 min on 4 vCPUs (AMD EPYC)."]}}